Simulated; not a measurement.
{"formula": "ZrSi", "space_group": "Cmcm", "property": "surface energy and work function", "of": {"face": "(0 1 0)", "termination": "Si, with Zr at 0.67 Å beneath it as cut"}, "method": {"name": "r²SCAN on a slab", "program": "dft", "known_error": "In our r²SCAN tests, work functions were 0.2 eV too low on average and up to 0.7 (37 faces of 16 crystals), and five elements' mean surface energies within 21% of measurement; compounds' are untested."}, "notes": ["The surface stress is rough: in our test on one face of a metal, it went from 0.8 to 1.9 N/m with the mesh and the thickness.", "The cut breaks 28.2 Zr–Si (2.91 Å), 14.1 Si–Si (2.44 Å) and 14.1 Zr–Zr (3.45 Å) bonds per nm², for the two new faces together.", "The slab is bare and stoichiometric. A learned potential (PET-OMat) chose its cut and starting positions, from which r²SCAN relaxed it. A reconstruction may have been missed, and no other thickness was tried."], "values": {"surface_energy_J_per_m2": 1.82, "work_function_eV": 4.5, "tensile_surface_stress_averaged_over_directions_N_per_m": 1.9, "outer_atoms_move_out_from_slab_middle_A": {"Si": -0.06}}, "structure": {"cell": {"a": 3.768, "b": 9.945, "c": 3.761}, "sites": [["Zr", "4c", 0, 0.1451, 0.25], ["Si", "4c", 0, 0.4221, 0.25]], "relaxed_in": "r²SCAN", "starting_structure": "a measured one from the Crystallography Open Database", "slab": {"atoms": 12, "thickness_A": 14.9, "surface_cell": {"a": 3.77, "b": 3.76, "gamma": 90.0}}}, "ground_state": {"method": "r²SCAN", "program": "dft", "energy_above_hull_meV_per_atom": 0, "magnetic_order": "none"}, "notes_on_the_results": {"notes": ["Another cut of this face gives 2.13 J/m²."]}, "run_times": {"this_property": ["The learned potential PET-OMat, first guess at the structure, which DFT may not use (4 atoms): 8 s on 4 vCPUs (AMD EPYC).", "The learned potential PET-OMat, screening and relaxations of candidate slabs, 3 runs (at most 112 atoms): from 20 s (1 face) to 59 s (13 faces) on 16 vCPUs, summing to 1.7 min.", "r²SCAN relaxation in a fixed cell, 4 runs (cell with vacuum): from 28 s (12 atoms, 100 k-points, 4 steps) to 99 s (24 atoms, 49 k-points, 5 steps) on 16 vCPUs (Intel Xeon), summing to 4.1 min.", "r²SCAN single point, 4 runs (cell with vacuum): from 12 s (12 atoms, 225 k-points) to 24 s (24 atoms, 121 k-points) on 16 vCPUs, summing to 61 s.", "r²SCAN single point, 3 runs (4 atoms): from 19 s (3,150 k-points) to 30 s (3,146 k-points) on 4 vCPUs (AMD EPYC), summing to 68 s.", "Together these used 1.9 vCPU-hours.", "These runs were for 4 cuts of its faces together."]}}